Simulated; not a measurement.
{"formula": "Sn3BiAs4", "space_group": "Cmmm", "property": "optical response and colour of a metal", "method": {"name": "r²SCAN+rVV10", "program": "dft", "known_error": "In our tests on 21 metals, its reflectance near 633 nm missed the measured one by 4 percentage points in the median, but by 19 to 28 in copper, TiN and AuAl₂, and in an earlier test by 38 in VN."}, "notes": ["The spectrum is that of independent particles, without local fields or spin–orbit coupling. The free electrons' damping isn't calculated, but taken as 0.1 eV. The transitions between bands are smeared by 0.1 eV, and their lifetimes, which would smooth peaks and dips, are left out.", "A reflectance is a flat surface's at normal incidence, and the colour is that of its mirror reflection in daylight. They and ε are means over polarisations. The film is free-standing and has that mean ε, and the sunlight is AM1.5G. The sphere is far smaller than the wavelength, and a value for a range is a mean over photon energy.", "The lowest plasmon is taken as the first energy at which ε₁ rises through zero with an ε₂ under 2, or under 5 if that zero is sharp. The strongest peak of energy loss can lie far higher. Over 8 eV ε₁ often grazes zero, so the plasmon can be many eV wide, and another zero could have counted. Its energy hasn't been tested against measurement."], "structure": {"cell": {"a": 8.199, "b": 11.564, "c": 4.089}, "sites": [["Sn", "2a", 0, 0, 0], ["Sn", "4f", 0.25, 0.25, 0.5], ["Bi", "2b", 0.5, 0, 0], ["As", "4h", 0.241, 0, 0.5], ["As", "4i", 0, 0.2458, 0]], "relaxed_in": "r²SCAN+rVV10", "starting_structure": "a calculated one from the Alexandria database"}, "values": {"unscreened_plasma_energy_of_free_electrons_eV": 6.81, "least_unscreened_plasma_energy_over_polarisations_eV": 6.52, "polarisation_of_plasmon_and_onset": "none, as they are those of the mean ε", "lowest_plasmon_eV": 16.23, "interband_onset_eV": null, "reflectance_percent": {"450 nm": 82, "550 nm": 79, "633 nm": 79, "650 nm": 79}, "permittivity_at_633_nm": {"ε1": -31, "ε2": 38}, "interband_ε2": {"0.5 eV": 178, "0.75 eV": 51, "1 eV": 20, "1.25 eV": 33, "1.5 eV": 59, "2 eV": 36, "3 eV": 10, "5 eV": 1.8}, "plasmonic_quality_−ε1/ε2_at_633_nm": 0.82, "colour_CIELAB": {"L*": 91, "a*": 0, "b*": -2, "C*": 2}, "sunlight_absorbed_by_an_opaque_piece_percent": 21, "daylight_through_a_10_nm_film_percent": 9, "width_of_hyperbolic_range_eV": 0.0, "absorption_of_a_small_sphere_in_water_um2_per_um3": {"400 to 700 nm": 5.8, "700 to 1350 nm": 2.7}, "mean_interband_ε2_from_800_to_2500_nm": 53}, "ground_state": {"method": "r²SCAN+rVV10", "program": "dft", "energy_above_hull_meV_per_atom": 29, "magnetic_order": "none"}, "notes_on_the_results": {"notes": ["The free electrons' plasma energy is 6.81 eV (6.9 along a, 7.0 along b and 6.5 along c). The mean ε₁ first rises through zero at 1.31 eV, but with an ε₂ of 42 that is too damped to count as a plasmon. The lowest zero that is sharp, or has little loss, is the plasmon at 16.23 eV.", "Up to 8 eV, the mean ε₂ of the transitions between bands has local peaks of 61 at 1.6 eV and 5.7 at 6.7 eV. It is already over 1 at 0.3 eV, the lowest energy that is looked at, so no onset is given. A clear window, in which it stays under 1 just above the plasmon, is looked for only where the plasmon lies under 5 eV.", "Between 0.5 and 5 eV, a small sphere of it in water absorbs with its most prominent peak at 1.20 eV, where its cross-section for each volume is 4.0 μm² per μm³ and ε is −8.3 + 29i for the polarisation that absorbs most. By 5 eV that cross-section has risen further, to 293. The sphere's plasmon needs ε₁ near −3.5 and a small ε₂."]}, "run_times": {"this_property": ["r²SCAN+rVV10 single point with independent-particle optics (8 atoms, 324 k-points, 115 bands, k·p interpolation between the k-points): 98 s on 4 vCPUs (AMD EPYC)."]}}